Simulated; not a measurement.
{"material": "amorphous La₀.₆Al₀.₄O₁.₅ on InGaSb₂", "family": "amorphous insulators on silicon, germanium and other cubic channels", "design": {"channel": "InGaSb2", "host": "La", "guest": "Al", "share": 0.4, "nitrogen": 0}, "what": "one cell of amorphous La₀.₆Al₀.₄O₁.₅", "formula": "Al16La24O60", "method": "Quenched from the melt with the learned potential PET-MAD, which also gave the vibrations, and relaxed with its cell in r²SCAN (our DFT code). The gap with vibrations is from one snapshot, so its difference from the gap at rest is noisy. A gap is at Γ. It passes over one filled level for every 20 anions, and up to as many empty ones that are spread over fewer than ten atoms. The optical permittivity is from r²SCAN in VASP.", "check_against_measurements": {"summary": "This method failed its check, against internal photoemission from one group on 12 channels and photoemission from seven groups on silicon. Between channels, a change in the insulator's conduction edge over the channel's valence edge was 0.68 eV off (root mean square), where 0.5 was allowed and predicting no change gives 0.70. A change of insulator was 0.69 eV off for electrons, against 0.64, and 0.87 for holes, against 0.92. Without silica, both were about twice as far off as predicting no change. Against internal photoemission, the conduction edges of insulators other than silica lay 0.5 eV too low on silicon, on average, and 0.5 eV too high on germanium. Barriers for holes were 0.7 eV too high on average, and Al₂O₃'s and HfO₂'s on silicon 0.9 to 2.3 eV too high. Nine of the alloy channels weren't compared, SiGe among them. The channel's gap, which the barrier for electrons subtracts, is unchecked, as are the density, the permittivity and the bonds.", "properties": {}}, "caveats": ["By our own rule, a cell is partly crystallised if its cations' strongest Bragg peak is over half a perfect crystal's. Glassy ones have 0.15 to 0.4 of it, and some lie between.", "The hybrid's gaps of these glasses can miss those of real films by about 2 eV either way. Silica's is 9.9 eV against a measured 8.9 (Afanas'ev and Stesmans, 2000)."], "quench_ps": 13.8, "partly_crystallised": false, "density_g_cm3": 5.248, "optical_permittivity_zz": 3.681, "gap_ev": {"r2scan": 4.216, "hse06": 5.245, "dielectric_dependent_pbe0": 6.177, "dielectric_dependent_pbe0_with_vibrations": 5.999}, "cations": {"Al": {"anions_around": 4.125, "median_bond_angstrom": 1.768}, "La": {"anions_around": 7.167, "median_bond_angstrom": 2.498}}, "largest_force_left_ev_angstrom": 0.047, "structure_from_learned_potential": {"lattice_angstrom": [[11.4, 0.0, 0.0], [0.0, 11.4, 0.0], [0.0, 0.0, 11.4]], "sites_fractional": [["O", 0.9164, 0.5256, 0.9456], ["Al", 0.1994, 0.2751, 0.4636], ["La", 0.6336, 0.7696, 0.3878], ["Al", 0.8728, 0.8718, 0.6447], ["O", 0.2619, 0.8196, 0.5794], ["O", 0.8937, 0.9881, 0.537], ["O", 0.7675, 0.7825, 0.5771], ["Al", 0.3706, 0.1466, 0.6316], ["Al", 0.9168, 0.9417, 0.388], ["La", 0.258, 0.2028, 0.1253], ["O", 0.6217, 0.8097, 0.172], ["O", 0.2443, 0.312, 0.3244], ["Al", 0.156, 0.0482, 0.3232], ["La", 0.6659, 0.0322, 0.6032], ["O", 0.2795, 0.116, 0.7516], ["O", 0.449, 0.2913, 0.1918], ["O", 0.0158, 0.7313, 0.8957], ["O", 0.3837, 0.0529, 0.0516], ["La", 0.4255, 0.533, 0.4207], ["O", 0.0941, 0.3767, 0.5211], ["La", 0.4257, 0.9094, 0.1956], ["Al", 0.7087, 0.105, 0.3161], ["O", 0.5847, 0.4768, 0.7662], ["O", 0.4419, 0.7384, 0.051], ["O", 0.5152, 0.5108, 0.0466], ["La", 0.3791, 0.4705, 0.8027], ["O", 0.2309, 0.5616, 0.9002], ["La", 0.7068, 0.4767, 0.9266], ["O", 0.8579, 0.0618, 0.3134], ["Al", 0.1522, 0.197, 0.7838], ["O", 0.6713, 0.0649, 0.9778], ["O", 0.0823, 0.3183, 0.1298], ["La", 0.0976, 0.4085, 0.9496], ["O", 0.571, 0.2858, 0.9763], ["O", 0.5615, 0.6223, 0.5341], ["O", 0.6868, 0.6611, 0.0037], ["O", 0.4167, 0.6782, 0.7985], ["Al", 0.9509, 0.6072, 0.0747], ["O", 0.2657, 0.5379, 0.6312], ["O", 0.7707, 0.6133, 0.3749], ["O", 0.7038, 0.2038, 0.1955], ["La", 0.6063, 0.7071, 0.7089], ["La", 0.0856, 0.8751, 0.0409], ["O", 0.4032, 0.8102, 0.3863], ["La", 0.2928, 0.607, 0.1025], ["O", 0.0948, 0.5613, 0.1041], ["Al", 0.3952, 0.8805, 0.525], ["O", 0.9269, 0.7488, 0.1324], ["O", 0.3544, 0.03, 0.5345], ["Al", 0.5701, 0.6609, 0.1129], ["O", 0.9118, 0.3124, 0.3216], ["O", 0.2285, 0.7994, 0.1818], ["La", 0.1936, 0.7127, 0.7567], ["O", 0.5402, 0.6061, 0.2607], ["O", 0.1001, 0.0615, 0.1817], ["O", 0.7977, 0.945, 0.7576], ["O", 0.0075, 0.64, 0.3743], ["O", 0.5343, 0.8802, 0.8708], ["O", 0.0911, 0.1913, 0.9236], ["Al", 0.4681, 0.3653, 0.0609], ["O", 0.3283, 0.2669, 0.5468], ["O", 0.8428, 0.8217, 0.3394], ["O", 0.0386, 0.1425, 0.6936], ["O", 0.5519, 0.3754, 0.429], ["O", 0.7745, 0.2011, 0.6837], ["La", 0.7434, 0.8651, 0.014], ["La", 0.8819, 0.1182, 0.8466], ["La", 0.9351, 0.1786, 0.1503], ["La", 0.1304, 0.9833, 0.5977], ["O", 0.874, 0.5387, 0.192], ["Al", 0.8837, 0.6817, 0.2802], ["La", 0.7332, 0.4225, 0.315], ["O", 0.8018, 0.6177, 0.7571], ["Al", 0.1407, 0.4515, 0.6492], ["O", 0.5161, 0.1632, 0.6781], ["Al", 0.4138, 0.7899, 0.9066], ["O", 0.9158, 0.9915, 0.0106], ["O", 0.2562, 0.5705, 0.3032], ["Al", 0.6836, 0.2033, 0.0421], ["La", 0.4825, 0.0755, 0.889], ["O", 0.3284, 0.3585, 0.9916], ["La", 0.9113, 0.2259, 0.5113], ["O", 0.0139, 0.8128, 0.6519], ["O", 0.0321, 0.5455, 0.7157], ["O", 0.3061, 0.0611, 0.2938], ["O", 0.5355, 0.8722, 0.5862], ["O", 0.8144, 0.2685, 0.9879], ["O", 0.6994, 0.1804, 0.4525], ["La", 0.6389, 0.3461, 0.6157], ["O", 0.1187, 0.1425, 0.4455], ["O", 0.1799, 0.3472, 0.7571], ["O", 0.2658, 0.8397, 0.9043], ["La", 0.8792, 0.6055, 0.5496], ["La", 0.455, 0.1987, 0.3652], ["Al", 0.9395, 0.6201, 0.8228], ["O", 0.5832, 0.0167, 0.328], ["La", 0.1893, 0.7457, 0.3755], ["O", 0.0754, 0.9285, 0.3862], ["O", 0.8046, 0.4139, 0.5226], ["La", 0.0722, 0.4483, 0.2872]]}, "structure_after_r2scan": {"lattice_angstrom": [[11.323, -0.137, -0.098], [-0.137, 11.531, -0.034], [-0.098, -0.034, 11.454]], "sites_fractional": [["O", 0.9154, 0.5279, 0.9463], ["Al", 0.2049, 0.2784, 0.4702], ["La", 0.6304, 0.7651, 0.3874], ["Al", 0.8728, 0.8735, 0.639], ["O", 0.2608, 0.8226, 0.5775], ["O", 0.8922, 0.9879, 0.5308], ["O", 0.7657, 0.7802, 0.5744], ["Al", 0.3748, 0.1473, 0.6342], ["Al", 0.9149, 0.9405, 0.3832], ["La", 0.2572, 0.1973, 0.1164], ["O", 0.6226, 0.8092, 0.1742], ["O", 0.2558, 0.3248, 0.3373], ["Al", 0.1556, 0.0519, 0.3226], ["La", 0.6681, 0.0345, 0.6011], ["O", 0.2838, 0.1196, 0.7537], ["O", 0.4477, 0.2915, 0.1894], ["O", 0.0197, 0.7335, 0.8888], ["O", 0.379, 0.0493, 0.0476], ["La", 0.4213, 0.5238, 0.4175], ["O", 0.0949, 0.3728, 0.5252], ["La", 0.4244, 0.9121, 0.1954], ["Al", 0.7075, 0.1071, 0.3121], ["O", 0.5825, 0.474, 0.7652], ["O", 0.4409, 0.7392, 0.0493], ["O", 0.5129, 0.5114, 0.0463], ["La", 0.3762, 0.4718, 0.8057], ["O", 0.2308, 0.5612, 0.9067], ["La", 0.7017, 0.482, 0.9297], ["O", 0.852, 0.054, 0.3051], ["Al", 0.1559, 0.1966, 0.7871], ["O", 0.6693, 0.0673, 0.9821], ["O", 0.0872, 0.3168, 0.1335], ["La", 0.0955, 0.4073, 0.9526], ["O", 0.5759, 0.292, 0.9793], ["O", 0.5538, 0.6255, 0.5318], ["O", 0.6838, 0.6637, 0.0053], ["O", 0.4173, 0.6782, 0.7983], ["Al", 0.95, 0.6014, 0.0803], ["O", 0.262, 0.5377, 0.6365], ["O", 0.7655, 0.6093, 0.3731], ["O", 0.7058, 0.2084, 0.1949], ["La", 0.6047, 0.709, 0.7058], ["La", 0.0864, 0.8715, 0.0365], ["O", 0.3997, 0.8202, 0.3841], ["La", 0.2939, 0.6082, 0.1073], ["O", 0.0937, 0.5552, 0.1086], ["Al", 0.3945, 0.8853, 0.5237], ["O", 0.9323, 0.7424, 0.1354], ["O", 0.3554, 0.0331, 0.5351], ["Al", 0.5672, 0.6637, 0.1131], ["O", 0.9153, 0.3081, 0.324], ["O", 0.2276, 0.7992, 0.1787], ["La", 0.1944, 0.7124, 0.7529], ["O", 0.5237, 0.612, 0.2573], ["O", 0.0978, 0.0623, 0.1812], ["O", 0.7976, 0.9474, 0.7492], ["O", 0.0063, 0.6348, 0.3767], ["O", 0.5385, 0.879, 0.8748], ["O", 0.0975, 0.1896, 0.9267], ["Al", 0.4677, 0.3651, 0.0598], ["O", 0.3348, 0.2689, 0.5552], ["O", 0.8448, 0.8148, 0.3407], ["O", 0.0414, 0.1369, 0.6964], ["O", 0.5553, 0.374, 0.4311], ["O", 0.7808, 0.2029, 0.6829], ["La", 0.7388, 0.8675, 0.0159], ["La", 0.8842, 0.1162, 0.8462], ["La", 0.9357, 0.1782, 0.1518], ["La", 0.1309, 0.9846, 0.5951], ["O", 0.8684, 0.5343, 0.1922], ["Al", 0.8819, 0.6764, 0.2816], ["La", 0.7371, 0.4139, 0.3193], ["O", 0.7994, 0.6186, 0.7574], ["Al", 0.1358, 0.4505, 0.6535], ["O", 0.5223, 0.1605, 0.6811], ["Al", 0.4151, 0.7884, 0.9058], ["O", 0.9158, 0.986, 0.0058], ["O", 0.2532, 0.5759, 0.3081], ["Al", 0.6865, 0.2068, 0.0409], ["La", 0.4815, 0.0696, 0.888], ["O", 0.3283, 0.3529, 0.9865], ["La", 0.9147, 0.2272, 0.5151], ["O", 0.0137, 0.8154, 0.6457], ["O", 0.0286, 0.5441, 0.7169], ["O", 0.3054, 0.0649, 0.2905], ["O", 0.5359, 0.8752, 0.5858], ["O", 0.8216, 0.2643, 0.9869], ["O", 0.7025, 0.1811, 0.4488], ["La", 0.6417, 0.3444, 0.6185], ["O", 0.123, 0.1463, 0.4439], ["O", 0.174, 0.3472, 0.7604], ["O", 0.2692, 0.8404, 0.8987], ["La", 0.8774, 0.6087, 0.5494], ["La", 0.454, 0.2001, 0.3642], ["Al", 0.9387, 0.6193, 0.8236], ["O", 0.5775, 0.0229, 0.3214], ["La", 0.1865, 0.7497, 0.3729], ["O", 0.075, 0.9321, 0.3838], ["O", 0.8088, 0.4137, 0.524], ["La", 0.0777, 0.4458, 0.2918]]}, "run_times": ["r²SCAN and HSE06 on the channel's crystal in our DFT code (8 atoms): 296 s on 16 vCPUs (Intel Xeon).", "melt, quench and vibrations of the glass with PET-MAD, 6 runs (100 atoms): 806 to 864 s each on 4 vCPUs (Intel Xeon).", "r²SCAN relaxation of the glass in our DFT code, 6 runs (100 atoms): 93 to 363 s each on 16 vCPUs (AMD EPYC, Intel Xeon).", "levels of the glass in our DFT code, once with HSE06 and twice with dielectric-dependent PBE0, 6 runs (100 atoms): 216 to 385 s each on 16 vCPUs (AMD EPYC).", "melt and quench of the insulator on the channel with PET-MAD, 10 runs (265 atoms): 784 to 1,376 s each on 16 vCPUs (AMD EPYC, Intel Xeon).", "r²SCAN relaxation of the stack in our DFT code, 10 runs (265 atoms): 485 to 908 s each on 16 vCPUs (AMD EPYC, Intel Xeon)."]}